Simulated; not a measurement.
{"material": "AuIn₂ on Ge(110)", "family": "metallic compounds on silicon and germanium", "design": {"semiconductor": "Ge", "face": "(110)", "contact": "AuIn2"}, "name": "AuIn₂ on Ge(110)", "semiconductor": "Ge", "semiconductor_face": "(110)", "contact": "AuIn2", "contact_structure": "relaxed from COD 9009001", "contact_space_group": "Fm-3m", "spin": "none, so any magnetic order is left out", "terminating_element": null, "segregated_element": null, "method": "Periodic cells of alternating semiconductor and contact, each with two interfaces and its own orientation of the contact, which takes the strain. The learned potential PET-MAD chose each cell's endings and arrangement. Our DFT code then relaxed all but the semiconductor's middle in r²SCAN (PAW, 480 eV). A barrier joins r²SCAN's Fermi level to the bulk's HSE06 band edges through the electrostatic potential in that middle, with spin–orbit coupling in the valence edge. It and the interface energy are means of the cell's two interfaces. The interface energy is against the bulk semiconductor and the strained contact, whose strain energy is the learned potential's, at the chemical potentials given, which are in the middle of any range that is left free, and against the pure element for any added atoms. That with no reservoir has each cell at the potentials that favour it least, of those that the two crystals allow. A relaxation has settled once its forces are under 0.12 eV/Å and the next step promises under 0.03 eV, or once they are under 0.35 eV/Å and two steps have gained under 0.03 eV.", "check_against_measurements": {"summary": "This method failed its comparison with measurements on such contacts. Against published barriers of 12 compound contacts on Si and Ge, half of them sputtered nitrides and most with one reading, it was 0.30 eV off (root mean square). The difference between two contacts was 0.36 eV off, which is worse than the 0.26 eV of predicting none, and had the right sign in only 7 of 18 pairs that differ by 0.2 eV or more. Three of the nitrides, including the worst miss, had an amorphous layer at the interface, which the calculation lacks, but it fails without them too. SiGe and interface energies are unchecked. So these values are this method's, and aren't known to be a real contact's.", "properties": {}}, "known_limit": "In the comparison with measurements, six of the seven contacts on Ge whose electron barriers were calculated under 0.35 eV measure 0.49 to 0.60 eV. So a low calculated electron barrier on Ge, or a high one for holes, is probably not a real contact's.", "notes": ["every interface is clean and at 0 K; the search lets the outer 3 to 4 Å of each crystal mix, which for a reactive metal can take up most or all of the contact, as that may be only 11 Å thick", "the search is short and can miss the lowest arrangement, and the barriers have no image lowering or band bending", "the k-mesh is shifted to leave out the zone's centre, so states at a band's very edge aren't sampled; a negative barrier means that the Fermi level lies in the band, and its size is rough", "VASP supplied the band edges' small steps from the k-mesh to the true extrema, and the spin–orbit shift"], "caution": "Some of these results are doubtful; see the notes after them.", "electron_barrier_eV": 0.66, "hole_barrier_eV": -0.0, "hse06_band_gap_eV": 0.65, "interface_energy_J_per_m2": 0.76, "interface_energy_with_no_reservoir_J_per_m2": 0.83, "values_are": "means over the cells", "cells_without_a_result": 0, "barrier_standard_error_eV": 0.08, "barrier_standard_error_is": "from the 0.14 eV by which such a contact's cells usually scatter", "chemical_potentials_against_the_elements_eV": {"Ge": 0.0, "Au": -0.47, "In": -0.23}, "cells": [{"contact_face": "(110)", "contact_strains_percent": [-0.3, -0.3], "area_angstrom2": 91.1, "formula": "Au18Ge104In36", "electron_barrier_eV": 0.6, "hole_barrier_eV": 0.06, "interface_energy_J_per_m2": 0.74, "k_mesh": [4, 2, 1], "largest_force_eV_per_angstrom": 0.048, "relaxation_settled": true, "thickest_mixed_layer_angstrom": 0.0, "contact_atoms": 54, "contact_atoms_over_3.6_angstrom_from_the_semiconductors": 36, "structure_from_the_learned_potential": {"lattice_angstrom": [[8.027, 0.0, 0.0], [0.0, 11.351, 0.0], [1.405, 0.88, 40.627]], "species": ["In", "In", "In", "Au", "In", "Au", "In", "In", "Au", "In", "In", "Au", "Au", "Au", "In", "In", "In", "In", "Ge", "Ge", "Ge", "Ge", "Ge", "Ge", "Ge", "Ge", "Ge", "Ge", "Ge", "Ge", "Ge", "Ge", "Ge", "Ge", "Ge", "Ge", "Ge", "Ge", "Ge", "Ge", "Ge", "Ge", "Ge", "Ge", "Ge", "Ge", "Ge", "Ge", "Ge", "Ge", "Ge", "Ge", "Ge", "Ge", "Ge", "Ge", "Ge", "Ge", "Ge", "Ge", "Ge", "Ge", "Ge", "Ge", "Ge", "Ge", "Ge", "Ge", "Ge", "Ge", "Ge", "Ge", "Ge", "Ge", "Ge", "Ge", "Ge", "Ge", "Ge", "Ge", "Ge", "Ge", "Ge", "Ge", "Ge", "Ge", "Ge", "Ge", "Ge", "Ge", "Ge", "Ge", "Ge", "Ge", "Ge", "Ge", "Ge", "Ge", "Ge", "Ge", "Ge", "Ge", "Ge", "Ge", "Ge", "Ge", "Ge", "Ge", "Ge", "Ge", "Ge", "Ge", "Ge", "Ge", "Ge", "Ge", "Ge", "Ge", "Ge", "Ge", "Ge", "Ge", "In", "In", "Au", "In", "In", "Au", "In", "In", "Au", "Au", "Au", "In", "Au", "In", "In", "In", "In", "In", "In", "In", "In", "In", "In", "In", "Au", "Au", "Au", "In", "In", "In", "In", "In", "In", "Au", "Au", "Au"], "cartesian_positions_angstrom": [[0.611, 1.224, -16.91], [0.613, 6.918, -16.837], [5.849, 10.873, -16.842], [5.861, 2.311, -16.895], [3.228, 8.949, -16.752], [0.499, 9.744, -16.854], [5.979, 5.136, -16.749], [3.196, 3.338, -16.699], [3.368, 6.17, -16.476], [6.849, 8.742, -14.747], [7.451, 3.023, -14.714], [4.313, 10.253, -14.6], [1.988, 2.074, -14.567], [7.624, 5.787, -14.444], [1.51, 10.74, -14.359], [4.694, 1.594, -14.294], [2.09, 6.707, -13.993], [4.969, 6.217, -13.899], [2.006, 3.012, -12.229], [8.01, 4.503, -12.161], [0.027, 9.784, -12.166], [3.997, 9.869, -12.11], [5.987, 2.928, -12.117], [5.91, 8.313, -12.062], [4.028, 4.445, -12.031], [2.036, 8.382, -11.916], [2.0, 1.492, -10.213], [8.039, 11.342, -10.196], [3.999, 0.034, -10.152], [6.031, 1.426, -10.148], [8.022, 5.68, -9.981], [6.032, 7.087, -9.932], [4.037, 5.669, -9.921], [2.019, 7.049, -9.896], [4.004, 9.993, -8.078], [2.001, 2.785, -8.077], [8.034, 9.996, -8.082], [6.03, 2.785, -8.064], [8.027, 4.218, -8.021], [6.023, 8.574, -8.002], [2.002, 8.557, -7.99], [4.019, 4.197, -7.99], [6.02, 7.095, -6.02], [6.02, 1.419, -6.02], [2.007, 7.095, -6.02], [2.007, 1.419, -6.02], [0.0, 0.0, -6.02], [0.0, 5.676, -6.02], [4.013, 0.0, -6.02], [4.013, 5.676, -6.02], [0.0, 9.932, -4.013], [0.0, 4.257, -4.013], [4.013, 9.932, -4.013], [4.013, 4.257, -4.013], [2.007, 2.838, -4.013], [2.007, 8.514, -4.013], [6.02, 2.838, -4.013], [6.02, 8.514, -4.013], [2.007, 1.419, -2.007], [2.007, 7.095, -2.007], [6.02, 1.419, -2.007], [6.02, 7.095, -2.007], [4.013, 5.676, -2.007], [4.013, 0.0, -2.007], [0.0, 5.676, -2.007], [0.0, 0.0, -2.007], [4.013, 4.257, 0.0], [4.013, 9.932, 0.0], [0.0, 4.257, 0.0], [0.0, 9.932, 0.0], [6.02, 8.514, 0.0], [6.02, 2.838, 0.0], [2.007, 8.514, 0.0], [2.007, 2.838, 0.0], [6.02, 7.095, 2.007], [6.02, 1.419, 2.007], [2.007, 7.095, 2.007], [2.007, 1.419, 2.007], [0.0, 0.0, 2.007], [0.0, 5.676, 2.007], [4.013, 0.0, 2.007], [4.013, 5.676, 2.007], [0.0, 9.932, 4.013], [0.0, 4.257, 4.013], [4.013, 9.932, 4.013], [4.013, 4.257, 4.013], [2.007, 2.838, 4.013], [2.007, 8.514, 4.013], [6.02, 2.838, 4.013], [6.02, 8.514, 4.013], [2.007, 1.419, 6.02], [2.007, 7.095, 6.02], [6.02, 1.419, 6.02], [6.02, 7.095, 6.02], [4.013, 5.676, 6.02], [4.013, 0.0, 6.02], [0.0, 5.676, 6.02], [0.0, 0.0, 6.02], [8.025, 4.24, 8.007], [3.998, 4.244, 8.041], [0.006, 9.93, 8.035], [4.016, 9.963, 8.045], [6.013, 8.52, 8.037], [2.021, 8.518, 8.032], [1.992, 2.805, 8.054], [6.018, 2.821, 8.053], [8.028, 5.696, 9.965], [6.012, 7.072, 10.022], [4.01, 5.681, 10.043], [1.995, 7.1, 10.041], [4.018, 0.055, 10.051], [8.009, 11.281, 10.094], [6.062, 1.408, 10.085], [1.97, 1.412, 10.103], [3.958, 9.898, 11.96], [0.074, 4.37, 12.009], [4.083, 4.252, 12.039], [1.922, 8.502, 12.072], [2.059, 2.903, 12.069], [5.904, 8.334, 12.124], [6.132, 2.853, 12.08], [7.882, 9.873, 12.14], [7.626, 5.872, 14.227], [7.399, 0.072, 14.324], [5.211, 7.273, 14.373], [4.672, 10.121, 14.543], [1.837, 1.996, 14.547], [6.966, 2.774, 14.533], [2.337, 7.754, 14.598], [4.711, 4.513, 14.628], [1.994, 10.594, 14.908], [0.66, 6.768, 16.691], [3.243, 3.224, 16.69], [0.5, 3.954, 16.652], [6.054, 10.727, 16.856], [6.028, 7.851, 16.923], [3.398, 6.042, 16.882], [5.883, 2.197, 16.952], [3.374, 0.401, 16.995], [0.58, 9.591, 16.97], [7.332, 0.329, 19.198], [1.991, 7.822, 19.154], [4.616, 4.098, 19.145], [1.961, 2.261, 19.12], [4.65, 9.744, 19.186], [7.378, 5.969, 19.124], [1.961, 10.707, 19.162], [4.694, 6.918, 19.274], [7.328, 3.166, 19.15], [3.29, 0.296, 21.468], [5.985, 7.872, 21.628], [0.65, 4.099, 21.466], [5.953, 2.226, 21.465], [0.58, 9.749, 21.455], [3.385, 6.003, 21.628], [5.949, 10.714, 21.485], [0.647, 6.917, 21.472], [3.326, 3.173, 21.474]]}, "structure_relaxed_in_r2scan": {"lattice_angstrom": [[8.027, 0.0, 0.0], [0.0, 11.351, 0.0], [1.424, 0.936, 40.57]], "species": ["In", "In", "In", "Au", "In", "Au", "In", "In", "Au", "In", "In", "Au", "Au", "Au", "In", "In", "In", "In", "Ge", "Ge", "Ge", "Ge", "Ge", "Ge", "Ge", "Ge", "Ge", "Ge", "Ge", "Ge", "Ge", "Ge", "Ge", "Ge", "Ge", "Ge", "Ge", "Ge", "Ge", "Ge", "Ge", "Ge", "Ge", "Ge", "Ge", "Ge", "Ge", "Ge", "Ge", "Ge", "Ge", "Ge", "Ge", "Ge", "Ge", "Ge", "Ge", "Ge", "Ge", "Ge", "Ge", "Ge", "Ge", "Ge", "Ge", "Ge", "Ge", "Ge", "Ge", "Ge", "Ge", "Ge", "Ge", "Ge", "Ge", "Ge", "Ge", "Ge", "Ge", "Ge", "Ge", "Ge", "Ge", "Ge", "Ge", "Ge", "Ge", "Ge", "Ge", "Ge", "Ge", "Ge", "Ge", "Ge", "Ge", "Ge", "Ge", "Ge", "Ge", "Ge", "Ge", "Ge", "Ge", "Ge", "Ge", "Ge", "Ge", "Ge", "Ge", "Ge", "Ge", "Ge", "Ge", "Ge", "Ge", "Ge", "Ge", "Ge", "Ge", "Ge", "Ge", "Ge", "In", "In", "Au", "In", "In", "Au", "In", "In", "Au", "Au", "Au", "In", "Au", "In", "In", "In", "In", "In", "In", "In", "In", "In", "In", "In", "Au", "Au", "Au", "In", "In", "In", "In", "In", "In", "Au", "Au", "Au"], "cartesian_positions_angstrom": [[0.612, 1.18, -16.881], [0.615, 6.903, -16.844], [5.849, 10.857, -16.827], [5.897, 2.278, -16.903], [3.174, 8.927, -16.722], [0.438, 9.712, -16.878], [5.973, 5.095, -16.702], [3.223, 3.282, -16.706], [3.351, 6.127, -16.505], [6.832, 8.711, -14.732], [7.427, 3.017, -14.668], [4.345, 10.227, -14.579], [1.934, 2.08, -14.548], [7.629, 5.798, -14.428], [1.53, 10.712, -14.38], [4.657, 1.585, -14.285], [2.089, 6.692, -13.974], [4.959, 6.226, -13.898], [1.994, 3.005, -12.213], [8.014, 4.499, -12.133], [0.046, 9.818, -12.156], [4.01, 9.906, -12.086], [5.987, 2.925, -12.1], [5.934, 8.379, -12.013], [4.027, 4.443, -12.035], [2.055, 8.402, -11.927], [2.007, 1.503, -10.191], [8.051, 11.356, -10.166], [3.997, 0.047, -10.123], [6.033, 1.421, -10.122], [8.019, 5.699, -9.972], [6.027, 7.084, -9.919], [4.034, 5.661, -9.927], [2.029, 7.062, -9.909], [4.003, 9.989, -8.067], [2.001, 2.795, -8.067], [8.037, 9.989, -8.074], [6.031, 2.798, -8.055], [8.03, 4.222, -8.019], [6.021, 8.584, -8.001], [2.005, 8.557, -7.993], [4.017, 4.201, -7.989], [6.02, 7.095, -6.02], [6.02, 1.419, -6.02], [2.007, 7.095, -6.02], [2.007, 1.419, -6.02], [0.0, 0.0, -6.02], [0.0, 5.676, -6.02], [4.013, 0.0, -6.02], [4.013, 5.676, -6.02], [0.0, 9.932, -4.013], [0.0, 4.257, -4.013], [4.013, 9.932, -4.013], [4.013, 4.257, -4.013], [2.007, 2.838, -4.013], [2.007, 8.514, -4.013], [6.02, 2.838, -4.013], [6.02, 8.514, -4.013], [2.007, 1.419, -2.007], [2.007, 7.095, -2.007], [6.02, 1.419, -2.007], [6.02, 7.095, -2.007], [4.013, 5.676, -2.007], [4.013, 0.0, -2.007], [0.0, 5.676, -2.007], [0.0, 0.0, -2.007], [4.013, 4.257, 0.0], [4.013, 9.932, 0.0], [0.0, 4.257, 0.0], [0.0, 9.932, 0.0], [6.02, 8.514, 0.0], [6.02, 2.838, 0.0], [2.007, 8.514, 0.0], [2.007, 2.838, 0.0], [6.02, 7.095, 2.007], [6.02, 1.419, 2.007], [2.007, 7.095, 2.007], [2.007, 1.419, 2.007], [0.0, 0.0, 2.007], [0.0, 5.676, 2.007], [4.013, 0.0, 2.007], [4.013, 5.676, 2.007], [0.0, 9.932, 4.013], [0.0, 4.257, 4.013], [4.013, 9.932, 4.013], [4.013, 4.257, 4.013], [2.007, 2.838, 4.013], [2.007, 8.514, 4.013], [6.02, 2.838, 4.013], [6.02, 8.514, 4.013], [2.007, 1.419, 6.02], [2.007, 7.095, 6.02], [6.02, 1.419, 6.02], [6.02, 7.095, 6.02], [4.013, 5.676, 6.02], [4.013, 0.0, 6.02], [0.0, 5.676, 6.02], [0.0, 0.0, 6.02], [8.025, 4.238, 8.008], [3.994, 4.242, 8.042], [0.008, 9.923, 8.029], [4.015, 9.959, 8.039], [6.014, 8.528, 8.034], [2.022, 8.521, 8.027], [1.991, 2.809, 8.052], [6.015, 2.834, 8.047], [8.023, 5.703, 9.962], [6.005, 7.07, 10.016], [4.005, 5.676, 10.044], [1.991, 7.107, 10.036], [4.009, 0.062, 10.033], [8.004, 11.275, 10.078], [6.064, 1.407, 10.067], [1.955, 1.41, 10.09], [3.967, 9.896, 11.936], [0.08, 4.379, 12.013], [4.088, 4.227, 12.026], [1.916, 8.526, 12.049], [2.055, 2.899, 12.055], [5.895, 8.334, 12.126], [6.149, 2.853, 12.065], [7.863, 9.882, 12.132], [7.611, 5.893, 14.228], [7.367, 0.122, 14.294], [5.164, 7.23, 14.373], [4.638, 10.066, 14.525], [1.858, 2.037, 14.56], [7.031, 2.844, 14.518], [2.288, 7.764, 14.581], [4.705, 4.464, 14.63], [1.953, 10.622, 14.864], [0.659, 6.798, 16.713], [3.256, 3.219, 16.741], [0.515, 3.986, 16.656], [6.032, 10.732, 16.801], [6.046, 7.863, 16.908], [3.404, 6.062, 16.853], [5.894, 2.174, 16.914], [3.348, 0.389, 16.98], [0.578, 9.612, 16.964], [7.326, 0.332, 19.149], [2.019, 7.826, 19.133], [4.622, 4.136, 19.108], [1.94, 2.228, 19.106], [4.669, 9.743, 19.156], [7.375, 5.95, 19.091], [1.967, 10.694, 19.192], [4.711, 6.942, 19.273], [7.307, 3.151, 19.15], [3.31, 0.323, 21.465], [6.004, 7.895, 21.592], [0.675, 4.114, 21.418], [5.934, 2.22, 21.446], [0.554, 9.719, 21.408], [3.396, 6.001, 21.608], [5.956, 10.722, 21.477], [0.658, 6.897, 21.436], [3.319, 3.183, 21.435]]}}, {"contact_face": "(111)", "contact_strains_percent": [-0.3, -2.3], "area_angstrom2": 91.1, "formula": "Au15Ge104In38", "electron_barrier_eV": 0.66, "hole_barrier_eV": -0.0, "interface_energy_J_per_m2": 0.85, "k_mesh": [4, 2, 1], "largest_force_eV_per_angstrom": 0.054, "relaxation_settled": true, "thickest_mixed_layer_angstrom": 0.0, "contact_atoms": 53, "contact_atoms_over_3.6_angstrom_from_the_semiconductors": 39, "structure_from_the_learned_potential": {"lattice_angstrom": [[-8.027, 0.0, 0.0], [-4.013, -11.351, 0.0], [-3.724, -4.456, 40.786]], "species": ["Au", "Au", "Au", "Au", "Au", "In", "In", "In", "In", "In", "In", "In", "In", "In", "Ge", "Ge", "Ge", "Ge", "Ge", "Ge", "Ge", "Ge", "Ge", "Ge", "Ge", "Ge", "Ge", "Ge", "Ge", "Ge", "Ge", "Ge", "Ge", "Ge", "Ge", "Ge", "Ge", "Ge", "Ge", "Ge", "Ge", "Ge", "Ge", "Ge", "Ge", "Ge", "Ge", "Ge", "Ge", "Ge", "Ge", "Ge", "Ge", "Ge", "Ge", "Ge", "Ge", "Ge", "Ge", "Ge", "Ge", "Ge", "Ge", "Ge", "Ge", "Ge", "Ge", "Ge", "Ge", "Ge", "Ge", "Ge", "Ge", "Ge", "Ge", "Ge", "Ge", "Ge", "Ge", "Ge", "Ge", "Ge", "Ge", "Ge", "Ge", "Ge", "Ge", "Ge", "Ge", "Ge", "Ge", "Ge", "Ge", "Ge", "Ge", "Ge", "Ge", "Ge", "Ge", "Ge", "Ge", "Ge", "Ge", "Ge", "Ge", "Ge", "Ge", "Ge", "Ge", "Ge", "Ge", "Ge", "Ge", "Ge", "Ge", "Ge", "Ge", "Ge", "In", "In", "In", "In", "In", "In", "In", "In", "In", "Au", "Au", "Au", "Au", "Au", "In", "In", "In", "In", "In", "In", "In", "In", "In", "In", "Au", "Au", "Au", "Au", "Au", "In", "In", "In", "In", "In", "In", "In", "In", "In", "In"], "cartesian_positions_angstrom": [[-5.834, -2.63, -16.698], [-1.824, -5.152, -16.476], [-5.792, -7.18, -16.533], [-9.722, -9.59, -16.433], [-1.931, -0.429, -16.376], [-8.501, -2.673, -15.738], [-4.437, -9.365, -15.662], [-8.312, -7.418, -15.332], [-4.486, -0.717, -15.2], [-3.982, -5.931, -14.672], [-6.14, -4.092, -14.344], [-10.511, -10.518, -13.742], [-9.132, -4.83, -13.756], [-5.856, -10.976, -13.625], [-8.134, -7.156, -12.298], [-3.869, -1.337, -12.256], [-4.036, -7.151, -12.213], [-6.063, -8.609, -12.174], [-5.975, -2.694, -12.095], [-8.003, -1.215, -12.086], [-1.895, -2.875, -12.054], [-10.102, -8.608, -11.969], [-8.012, -5.726, -10.163], [-4.027, -5.686, -10.17], [-6.025, -4.219, -10.126], [-3.975, -0.015, -10.096], [-1.989, -4.276, -10.04], [-6.042, -9.852, -10.02], [-4.035, -11.298, -9.98], [-10.011, -9.946, -9.945], [-4.011, -7.054, -8.078], [-8.011, -7.058, -8.061], [-6.026, -2.86, -8.054], [-4.013, -1.425, -8.058], [-2.014, -2.861, -8.029], [-8.037, -1.433, -8.024], [-6.016, -8.48, -8.005], [-10.019, -8.479, -7.998], [-10.033, -9.932, -6.02], [-6.02, -9.932, -6.02], [-6.02, -4.257, -6.02], [-2.007, -4.257, -6.02], [-8.027, -5.676, -6.02], [-4.013, -5.676, -6.02], [-8.027, -11.351, -6.02], [-4.013, -11.351, -6.02], [-8.027, -7.095, -4.013], [-4.013, -7.095, -4.013], [-4.013, -1.419, -4.013], [-8.027, -1.419, -4.013], [-6.02, -2.838, -4.013], [-2.007, -2.838, -4.013], [-6.02, -8.514, -4.013], [-10.033, -8.514, -4.013], [-6.02, -4.257, -2.007], [-2.007, -4.257, -2.007], [-6.02, -9.932, -2.007], [-10.033, -9.932, -2.007], [-8.027, -11.351, -2.007], [-4.013, -11.351, -2.007], [-4.013, -5.676, -2.007], [-8.027, -5.676, -2.007], [-4.013, -1.419, 0.0], [-8.027, -1.419, 0.0], [-4.013, -7.095, 0.0], [-8.027, -7.095, 0.0], [-6.02, -8.514, 0.0], [-10.033, -8.514, 0.0], [-2.007, -2.838, 0.0], [-6.02, -2.838, 0.0], [-6.02, -9.932, 2.007], [-10.033, -9.932, 2.007], [-2.007, -4.257, 2.007], [-6.02, -4.257, 2.007], [-4.013, -5.676, 2.007], [-8.027, -5.676, 2.007], [-4.013, -11.351, 2.007], [-8.027, -11.351, 2.007], [-4.013, -7.095, 4.013], [-8.027, -7.095, 4.013], [-8.027, -1.419, 4.013], [-4.013, -1.419, 4.013], [-2.007, -2.838, 4.013], [-6.02, -2.838, 4.013], [-10.033, -8.514, 4.013], [-6.02, -8.514, 4.013], [-2.007, -4.257, 6.02], [-6.02, -4.257, 6.02], [-10.033, -9.932, 6.02], [-6.02, -9.932, 6.02], [-4.013, -11.351, 6.02], [-8.027, -11.351, 6.02], [-8.027, -5.676, 6.02], [-4.013, -5.676, 6.02], [-8.042, -1.454, 7.998], [-4.019, -1.452, 8.004], [-8.023, -7.072, 8.027], [-10.024, -8.5, 8.021], [-4.009, -7.074, 8.051], [-6.022, -8.506, 8.056], [-2.025, -2.875, 8.061], [-6.023, -2.88, 8.077], [-0.026, 0.013, 9.942], [-10.014, -9.988, 9.973], [-3.993, -0.078, 10.016], [-8.046, -5.656, 10.037], [-6.06, -9.917, 10.094], [-4.009, -5.714, 10.119], [-6.008, -4.248, 10.168], [-2.023, -4.207, 10.163], [-7.962, -1.333, 11.958], [-8.139, -7.06, 12.048], [-10.058, -8.719, 12.076], [-4.063, -7.248, 12.081], [-3.979, -1.327, 12.165], [-6.003, -2.789, 12.212], [-6.168, -8.602, 12.258], [-1.906, -2.775, 12.294], [-8.218, -10.309, 13.615], [-8.952, -5.103, 13.747], [-11.589, -10.777, 13.739], [-3.905, -5.853, 14.332], [-6.06, -4.019, 14.668], [-5.57, -9.22, 15.191], [-1.745, -2.526, 15.329], [-5.615, -0.576, 15.654], [-9.587, -7.26, 15.737], [-8.125, -9.51, 16.372], [-0.328, -0.355, 16.434], [-4.263, -2.762, 16.534], [-8.222, -4.784, 16.468], [-4.225, -7.307, 16.694], [-2.898, -4.929, 17.554], [-6.937, -2.626, 17.579], [-2.895, -0.392, 17.5], [-10.843, -9.58, 17.53], [-6.855, -7.075, 17.422], [-8.195, -9.428, 19.294], [-4.239, -7.202, 19.472], [-8.262, -4.925, 19.363], [-4.25, -2.671, 19.403], [-0.233, -0.389, 19.377], [-2.882, -0.375, 20.356], [-10.875, -9.487, 20.36], [-6.89, -7.196, 20.388], [-2.905, -4.907, 20.427], [-6.884, -2.666, 20.429], [-9.543, -7.193, 21.308], [-5.592, -4.966, 21.485], [-1.51, -2.652, 21.406], [-5.519, -0.372, 21.381], [-5.522, -9.464, 21.417], [-2.831, -0.413, 23.202], [-10.878, -9.469, 23.231], [-6.931, -7.321, 23.356], [-2.941, -4.816, 23.246], [-6.871, -2.649, 23.282]]}, "structure_relaxed_in_r2scan": {"lattice_angstrom": [[-8.027, 0.0, 0.0], [-4.013, -11.351, 0.0], [-3.707, -4.421, 40.776]], "species": ["Au", "Au", "Au", "Au", "Au", "In", "In", "In", "In", "In", "In", "In", "In", "In", "Ge", "Ge", "Ge", "Ge", "Ge", "Ge", "Ge", "Ge", "Ge", "Ge", "Ge", "Ge", "Ge", "Ge", "Ge", "Ge", "Ge", "Ge", "Ge", "Ge", "Ge", "Ge", "Ge", "Ge", "Ge", "Ge", "Ge", "Ge", "Ge", "Ge", "Ge", "Ge", "Ge", "Ge", "Ge", "Ge", "Ge", "Ge", "Ge", "Ge", "Ge", "Ge", "Ge", "Ge", "Ge", "Ge", "Ge", "Ge", "Ge", "Ge", "Ge", "Ge", "Ge", "Ge", "Ge", "Ge", "Ge", "Ge", "Ge", "Ge", "Ge", "Ge", "Ge", "Ge", "Ge", "Ge", "Ge", "Ge", "Ge", "Ge", "Ge", "Ge", "Ge", "Ge", "Ge", "Ge", "Ge", "Ge", "Ge", "Ge", "Ge", "Ge", "Ge", "Ge", "Ge", "Ge", "Ge", "Ge", "Ge", "Ge", "Ge", "Ge", "Ge", "Ge", "Ge", "Ge", "Ge", "Ge", "Ge", "Ge", "Ge", "Ge", "Ge", "Ge", "In", "In", "In", "In", "In", "In", "In", "In", "In", "Au", "Au", "Au", "Au", "Au", "In", "In", "In", "In", "In", "In", "In", "In", "In", "In", "Au", "Au", "Au", "Au", "Au", "In", "In", "In", "In", "In", "In", "In", "In", "In", "In"], "cartesian_positions_angstrom": [[-5.894, -2.678, -16.683], [-1.864, -5.161, -16.474], [-5.821, -7.219, -16.554], [-9.791, -9.635, -16.42], [-1.899, -0.439, -16.408], [-8.523, -2.711, -15.673], [-4.476, -9.385, -15.617], [-8.383, -7.424, -15.397], [-4.464, -0.761, -15.251], [-3.996, -5.967, -14.689], [-6.126, -4.088, -14.301], [-10.414, -10.498, -13.725], [-9.152, -4.887, -13.72], [-5.93, -10.982, -13.594], [-8.106, -7.096, -12.213], [-3.87, -1.339, -12.214], [-4.021, -7.141, -12.198], [-6.054, -8.588, -12.177], [-5.979, -2.687, -12.049], [-8.008, -1.208, -12.152], [-1.893, -2.887, -12.056], [-10.071, -8.575, -11.954], [-8.008, -5.707, -10.097], [-4.027, -5.674, -10.158], [-6.026, -4.21, -10.09], [-3.965, -0.007, -10.069], [-1.986, -4.274, -10.028], [-6.034, -9.849, -10.03], [-4.029, -11.303, -10.016], [-10.004, -9.945, -9.949], [-4.007, -7.058, -8.076], [-8.009, -7.074, -8.04], [-6.024, -2.844, -8.038], [-4.011, -1.428, -8.05], [-2.01, -2.855, -8.021], [-8.037, -1.42, -8.039], [-6.01, -8.484, -8.006], [-10.019, -8.486, -7.997], [-10.033, -9.932, -6.02], [-6.02, -9.932, -6.02], [-6.02, -4.257, -6.02], [-2.007, -4.257, -6.02], [-8.027, -5.676, -6.02], [-4.013, -5.676, -6.02], [-8.027, -11.351, -6.02], [-4.013, -11.351, -6.02], [-8.027, -7.095, -4.013], [-4.013, -7.095, -4.013], [-4.013, -1.419, -4.013], [-8.027, -1.419, -4.013], [-6.02, -2.838, -4.013], [-2.007, -2.838, -4.013], [-6.02, -8.514, -4.013], [-10.033, -8.514, -4.013], [-6.02, -4.257, -2.007], [-2.007, -4.257, -2.007], [-6.02, -9.932, -2.007], [-10.033, -9.932, -2.007], [-8.027, -11.351, -2.007], [-4.013, -11.351, -2.007], [-4.013, -5.676, -2.007], [-8.027, -5.676, -2.007], [-4.013, -1.419, 0.0], [-8.027, -1.419, 0.0], [-4.013, -7.095, 0.0], [-8.027, -7.095, 0.0], [-6.02, -8.514, 0.0], [-10.033, -8.514, 0.0], [-2.007, -2.838, 0.0], [-6.02, -2.838, 0.0], [-6.02, -9.932, 2.007], [-10.033, -9.932, 2.007], [-2.007, -4.257, 2.007], [-6.02, -4.257, 2.007], [-4.013, -5.676, 2.007], [-8.027, -5.676, 2.007], [-4.013, -11.351, 2.007], [-8.027, -11.351, 2.007], [-4.013, -7.095, 4.013], [-8.027, -7.095, 4.013], [-8.027, -1.419, 4.013], [-4.013, -1.419, 4.013], [-2.007, -2.838, 4.013], [-6.02, -2.838, 4.013], [-10.033, -8.514, 4.013], [-6.02, -8.514, 4.013], [-2.007, -4.257, 6.02], [-6.02, -4.257, 6.02], [-10.033, -9.932, 6.02], [-6.02, -9.932, 6.02], [-4.013, -11.351, 6.02], [-8.027, -11.351, 6.02], [-8.027, -5.676, 6.02], [-4.013, -5.676, 6.02], [-8.042, -1.447, 7.997], [-4.025, -1.449, 8.006], [-8.026, -7.077, 8.021], [-10.025, -8.512, 8.038], [-4.011, -7.09, 8.037], [-6.025, -8.505, 8.05], [-2.026, -2.859, 8.04], [-6.028, -2.875, 8.075], [-0.034, 0.012, 9.949], [-10.022, -9.982, 10.013], [-4.003, -0.085, 10.03], [-8.051, -5.658, 10.028], [-6.072, -9.927, 10.071], [-4.011, -5.724, 10.089], [-6.01, -4.26, 10.157], [-2.03, -4.226, 10.096], [-7.996, -1.365, 11.949], [-8.147, -7.049, 12.053], [-10.058, -8.728, 12.149], [-4.062, -7.251, 12.045], [-3.989, -1.349, 12.175], [-6.02, -2.798, 12.2], [-6.17, -8.598, 12.219], [-1.936, -2.839, 12.214], [-8.144, -10.311, 13.596], [-8.928, -5.056, 13.721], [-11.685, -10.799, 13.728], [-3.928, -5.856, 14.302], [-6.06, -3.978, 14.688], [-5.6, -9.184, 15.246], [-1.676, -2.524, 15.396], [-5.585, -0.564, 15.618], [-9.563, -7.235, 15.674], [-8.163, -9.509, 16.41], [-0.274, -0.313, 16.42], [-4.237, -2.73, 16.557], [-8.194, -4.788, 16.476], [-4.167, -7.271, 16.681], [-2.848, -4.907, 17.562], [-6.887, -2.635, 17.593], [-2.86, -0.376, 17.506], [-10.822, -9.568, 17.536], [-6.832, -7.095, 17.408], [-8.206, -9.431, 19.298], [-4.241, -7.189, 19.452], [-8.26, -4.913, 19.35], [-4.26, -2.675, 19.404], [-0.236, -0.384, 19.34], [-2.868, -0.382, 20.353], [-10.877, -9.482, 20.344], [-6.888, -7.192, 20.391], [-2.9, -4.905, 20.433], [-6.895, -2.651, 20.426], [-9.535, -7.195, 21.324], [-5.57, -4.952, 21.48], [-1.5, -2.648, 21.436], [-5.501, -0.357, 21.376], [-5.513, -9.47, 21.426], [-2.868, -0.385, 23.186], [-10.922, -9.468, 23.216], [-6.936, -7.279, 23.372], [-2.949, -4.806, 23.241], [-6.897, -2.644, 23.273]]}}, {"contact_face": "(110)", "contact_strains_percent": [5.8, 5.8], "area_angstrom2": 68.3, "formula": "Au14Ge78In30", "electron_barrier_eV": 0.71, "hole_barrier_eV": -0.06, "interface_energy_J_per_m2": 0.69, "k_mesh": [4, 4, 1], "largest_force_eV_per_angstrom": 0.068, "relaxation_settled": true, "thickest_mixed_layer_angstrom": 0.0, "contact_atoms": 44, "contact_atoms_over_3.6_angstrom_from_the_semiconductors": 30, "structure_from_the_learned_potential": {"lattice_angstrom": [[4.013, 5.676, 0.0], [-8.027, 5.676, 0.0], [-4.039, 2.843, 41.902]], "species": ["In", "In", "Au", "In", "In", "Au", "In", "Au", "Au", "In", "In", "In", "In", "Ge", "Ge", "Ge", "Ge", "Ge", "Ge", "Ge", "Ge", "Ge", "Ge", "Ge", "Ge", "Ge", "Ge", "Ge", "Ge", "Ge", "Ge", "Ge", "Ge", "Ge", "Ge", "Ge", "Ge", "Ge", "Ge", "Ge", "Ge", "Ge", "Ge", "Ge", "Ge", "Ge", "Ge", "Ge", "Ge", "Ge", "Ge", "Ge", "Ge", "Ge", "Ge", "Ge", "Ge", "Ge", "Ge", "Ge", "Ge", "Ge", "Ge", "Ge", "Ge", "Ge", "Ge", "Ge", "Ge", "Ge", "Ge", "Ge", "Ge", "Ge", "Ge", "Ge", "Ge", "Ge", "Ge", "Ge", "Ge", "Ge", "Ge", "Ge", "Ge", "Ge", "Ge", "Ge", "Ge", "Ge", "Ge", "In", "In", "In", "In", "Au", "Au", "In", "Au", "In", "In", "Au", "In", "In", "In", "In", "In", "In", "Au", "Au", "In", "In", "In", "In", "Au", "Au", "In", "In", "In", "In", "Au", "Au"], "cartesian_positions_angstrom": [[-2.056, 6.14, -16.839], [0.049, 0.967, -16.838], [-0.994, 3.555, -16.56], [-3.949, 3.522, -16.512], [1.979, 3.549, -16.493], [-5.026, 6.352, -16.502], [-2.974, 9.257, -15.732], [-1.251, 7.45, -14.478], [3.27, 5.322, -14.472], [0.252, 5.099, -14.482], [-2.244, 1.999, -14.474], [-3.545, 5.945, -14.067], [-6.474, 6.829, -14.059], [-1.953, 8.532, -12.252], [-4.057, 9.917, -12.248], [-2.013, 2.883, -12.005], [0.013, 4.224, -12.007], [-6.038, 8.442, -11.973], [-3.988, 4.338, -11.976], [-1.991, 7.175, -10.132], [-4.024, 11.278, -10.132], [2.022, 7.072, -10.065], [-0.008, 5.708, -10.063], [-6.042, 7.047, -9.979], [-3.986, 5.73, -9.981], [-1.997, 8.517, -8.053], [-1.993, 2.818, -8.042], [-4.019, 9.933, -8.054], [-0.012, 4.28, -8.044], [1.988, 2.844, -8.018], [-3.991, 4.256, -8.02], [-2.007, 7.095, -6.02], [-6.02, 7.095, -6.02], [2.007, 7.095, -6.02], [-4.013, 5.676, -6.02], [-8.027, 5.676, -6.02], [0.0, 5.676, -6.02], [-4.013, 4.257, -4.013], [-4.013, 9.932, -4.013], [0.0, 4.257, -4.013], [-2.007, 8.514, -4.013], [-6.02, 8.514, -4.013], [-2.007, 2.838, -4.013], [-2.007, 7.095, -2.007], [-6.02, 7.095, -2.007], [2.007, 7.095, -2.007], [-4.013, 5.676, -2.007], [-8.027, 5.676, -2.007], [0.0, 5.676, -2.007], [-4.013, 4.257, 0.0], [-4.013, 9.932, 0.0], [0.0, 4.257, 0.0], [-2.007, 8.514, 0.0], [-6.02, 8.514, 0.0], [-2.007, 2.838, 0.0], [-2.007, 7.095, 2.007], [-6.02, 7.095, 2.007], [2.007, 7.095, 2.007], [-4.013, 5.676, 2.007], [-8.027, 5.676, 2.007], [0.0, 5.676, 2.007], [-4.013, 4.257, 4.013], [-4.013, 9.932, 4.013], [0.0, 4.257, 4.013], [-2.007, 8.514, 4.013], [-6.02, 8.514, 4.013], [-2.007, 2.838, 4.013], [-2.007, 7.095, 6.02], [-6.02, 7.095, 6.02], [2.007, 7.095, 6.02], [-4.013, 5.676, 6.02], [-8.027, 5.676, 6.02], [0.0, 5.676, 6.02], [-3.993, 4.254, 8.018], [1.984, 2.842, 8.018], [-0.015, 4.278, 8.042], [-4.022, 9.931, 8.054], [-1.995, 2.815, 8.043], [-1.999, 8.517, 8.052], [-3.992, 5.728, 9.978], [-6.048, 7.045, 9.98], [-0.014, 5.702, 10.061], [2.017, 7.065, 10.062], [-1.996, 7.17, 10.127], [-4.028, 11.274, 10.132], [-6.045, 8.43, 11.979], [-3.994, 4.326, 11.966], [0.007, 4.21, 11.998], [-2.019, 2.872, 12.004], [-4.066, 9.91, 12.247], [-1.962, 8.526, 12.246], [-3.544, 5.933, 14.056], [-6.47, 6.8, 14.053], [0.244, 5.098, 14.467], [-2.247, 1.993, 14.474], [3.266, 5.31, 14.474], [-1.252, 7.453, 14.468], [-3.055, 9.167, 15.735], [-4.988, 6.441, 16.496], [-3.986, 3.546, 16.488], [1.936, 3.585, 16.51], [-1.012, 3.542, 16.558], [0.063, 0.961, 16.822], [-2.045, 6.129, 16.833], [-3.966, 7.913, 18.751], [0.101, 5.015, 18.823], [-2.118, 2.093, 18.81], [-6.054, 4.888, 18.701], [2.97, 4.959, 18.819], [-0.967, 7.832, 18.824], [0.067, 0.841, 20.911], [-3.954, 3.674, 20.98], [-2.084, 6.265, 20.923], [1.93, 3.428, 20.975], [-1.012, 3.554, 20.992], [-5.026, 6.384, 20.902], [0.02, 5.055, 23.183], [-3.921, 7.847, 23.084], [-6.14, 4.932, 23.077], [-2.069, 2.028, 23.15], [-1.059, 7.787, 23.082], [3.036, 4.989, 23.067]]}, "structure_relaxed_in_r2scan": {"lattice_angstrom": [[4.013, 5.676, 0.0], [-8.027, 5.676, 0.0], [-4.022, 2.863, 41.79]], "species": ["In", "In", "Au", "In", "In", "Au", "In", "Au", "Au", "In", "In", "In", "In", "Ge", "Ge", "Ge", "Ge", "Ge", "Ge", "Ge", "Ge", "Ge", "Ge", "Ge", "Ge", "Ge", "Ge", "Ge", "Ge", "Ge", "Ge", "Ge", "Ge", "Ge", "Ge", "Ge", "Ge", "Ge", "Ge", "Ge", "Ge", "Ge", "Ge", "Ge", "Ge", "Ge", "Ge", "Ge", "Ge", "Ge", "Ge", "Ge", "Ge", "Ge", "Ge", "Ge", "Ge", "Ge", "Ge", "Ge", "Ge", "Ge", "Ge", "Ge", "Ge", "Ge", "Ge", "Ge", "Ge", "Ge", "Ge", "Ge", "Ge", "Ge", "Ge", "Ge", "Ge", "Ge", "Ge", "Ge", "Ge", "Ge", "Ge", "Ge", "Ge", "Ge", "Ge", "Ge", "Ge", "Ge", "Ge", "In", "In", "In", "In", "Au", "Au", "In", "Au", "In", "In", "Au", "In", "In", "In", "In", "In", "In", "Au", "Au", "In", "In", "In", "In", "Au", "Au", "In", "In", "In", "In", "Au", "Au"], "cartesian_positions_angstrom": [[-2.077, 6.125, -16.817], [0.059, 0.967, -16.833], [-0.992, 3.547, -16.578], [-3.945, 3.567, -16.516], [1.996, 3.484, -16.481], [-5.042, 6.324, -16.42], [-2.934, 9.303, -15.413], [-1.212, 7.419, -14.452], [3.215, 5.35, -14.452], [0.265, 5.06, -14.481], [-2.265, 2.034, -14.473], [-3.508, 5.914, -14.063], [-6.534, 6.878, -14.062], [-1.941, 8.552, -12.223], [-4.072, 9.899, -12.222], [-2.016, 2.887, -11.985], [0.012, 4.215, -11.989], [-6.044, 8.432, -11.938], [-3.983, 4.347, -11.943], [-1.978, 7.17, -10.114], [-4.038, 11.279, -10.114], [2.015, 7.073, -10.043], [-0.005, 5.701, -10.044], [-6.049, 7.029, -9.96], [-3.98, 5.743, -9.961], [-1.995, 8.527, -8.052], [-1.992, 2.823, -8.034], [-4.023, 9.921, -8.052], [-0.012, 4.275, -8.035], [1.98, 2.839, -8.016], [-3.985, 4.258, -8.017], [-2.007, 7.095, -6.02], [-6.02, 7.095, -6.02], [2.007, 7.095, -6.02], [-4.013, 5.676, -6.02], [-8.027, 5.676, -6.02], [0.0, 5.676, -6.02], [-4.013, 4.257, -4.013], [-4.013, 9.932, -4.013], [0.0, 4.257, -4.013], [-2.007, 8.514, -4.013], [-6.02, 8.514, -4.013], [-2.007, 2.838, -4.013], [-2.007, 7.095, -2.007], [-6.02, 7.095, -2.007], [2.007, 7.095, -2.007], [-4.013, 5.676, -2.007], [-8.027, 5.676, -2.007], [0.0, 5.676, -2.007], [-4.013, 4.257, 0.0], [-4.013, 9.932, 0.0], [0.0, 4.257, 0.0], [-2.007, 8.514, 0.0], [-6.02, 8.514, 0.0], [-2.007, 2.838, 0.0], [-2.007, 7.095, 2.007], [-6.02, 7.095, 2.007], [2.007, 7.095, 2.007], [-4.013, 5.676, 2.007], [-8.027, 5.676, 2.007], [0.0, 5.676, 2.007], [-4.013, 4.257, 4.013], [-4.013, 9.932, 4.013], [0.0, 4.257, 4.013], [-2.007, 8.514, 4.013], [-6.02, 8.514, 4.013], [-2.007, 2.838, 4.013], [-2.007, 7.095, 6.02], [-6.02, 7.095, 6.02], [2.007, 7.095, 6.02], [-4.013, 5.676, 6.02], [-8.027, 5.676, 6.02], [0.0, 5.676, 6.02], [-3.987, 4.256, 8.018], [1.979, 2.836, 8.02], [-0.014, 4.272, 8.036], [-4.025, 9.919, 8.053], [-1.994, 2.82, 8.036], [-1.996, 8.524, 8.054], [-3.984, 5.74, 9.965], [-6.053, 7.028, 9.966], [-0.007, 5.696, 10.047], [2.013, 7.069, 10.048], [-1.981, 7.166, 10.119], [-4.041, 11.274, 10.118], [-6.048, 8.418, 11.954], [-3.988, 4.334, 11.943], [0.012, 4.205, 11.99], [-2.017, 2.876, 11.997], [-4.079, 9.892, 12.23], [-1.948, 8.543, 12.232], [-3.489, 5.874, 14.077], [-6.516, 6.845, 14.077], [0.264, 5.053, 14.482], [-2.267, 2.031, 14.493], [3.228, 5.347, 14.466], [-1.202, 7.418, 14.465], [-3.12, 9.099, 15.428], [-4.974, 6.466, 16.439], [-4.015, 3.61, 16.501], [1.926, 3.533, 16.546], [-1.021, 3.54, 16.598], [0.074, 0.958, 16.838], [-2.056, 6.127, 16.854], [-3.979, 7.898, 18.76], [0.134, 5.062, 18.809], [-2.156, 2.055, 18.79], [-6.026, 4.931, 18.718], [3.04, 4.904, 18.798], [-1.042, 7.897, 18.796], [0.063, 0.854, 20.867], [-3.949, 3.694, 20.957], [-2.079, 6.257, 20.874], [1.934, 3.419, 20.962], [-1.008, 3.554, 20.908], [-5.022, 6.394, 20.927], [0.006, 5.029, 23.104], [-3.872, 7.898, 23.036], [-6.169, 4.885, 23.021], [-2.046, 2.054, 23.074], [-0.973, 7.731, 23.03], [2.971, 5.047, 23.028]]}}], "notes_on_the_results": {"notes": ["at hole barriers under 0.02 eV the Fermi level is inside r²SCAN's own valence band, whose holes may hold the barrier up", "the search could add or remove atoms at the chemical potentials given, as if from a reservoir, and the interface energy includes what that gained; had the two crystals been their only source, with pure elements left over, the same cells would give 0.83 J/m², or less if those elements reacted in turn"]}, "run_times": ["structure search with the learned potential PET-MAD, 3 runs (122 to 158 atoms): 451 to 621 s each on 16 vCPUs (AMD EPYC).", "r²SCAN relaxation in our DFT code, 3 runs (122 to 158 atoms): 141 to 213 s each on 16 vCPUs (AMD EPYC).", "r²SCAN single point in our DFT code (158 atoms): 373 s on 60 vCPUs (AMD EPYC).", "r²SCAN single point in our DFT code (157 atoms): 117 s on 60 vCPUs (AMD EPYC).", "r²SCAN single point in our DFT code (122 atoms): 188 s on 16 vCPUs (AMD EPYC)."]}